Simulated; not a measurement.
{"formula": "AgRhO3", "space_group": "R-3", "property": "relaxed structure and formation energy", "method": {"name": "r²SCAN", "program": "dft", "known_error": "On oxides and halides in our tests, it missed measured formation enthalpies by 0.07 eV per atom and volumes by 1% on average. Its competing phases and elements may have used any of our builds. Put on one zero, their energies agreed within 0.13 meV per atom in nine of ten, but about one magnetic run in fifty ended in another state."}, "notes": ["A learned potential took the relaxation's first steps, and DFT finished it. No distortion of lower symmetry was looked for, except any that an order of spins or orbitals brings, so the crystal may be unstable against one.", "The hull is built from a list of measured and predicted phases of these elements, in the same method. Most of those were relaxed by a learned potential and then loosely by DFT, which in a few left the potential's cell as it was.", "In our tests the cohesive energies of 22 transition metals missed by 0.4 eV per atom on average, and a compound carries its elements' errors in proportion.", "The states at the Fermi level are averaged over about 0.1 eV.", "The formation energy is relative to fcc Ag, fcc Rh and O₂ molecules.", "Our list of phases has no other structure of this formula, so none was compared.", "Without a U, r²SCAN can turn an insulating oxide or halide with moments into a metal.", "The calculation leaves out spin–orbit coupling, which is strong on Rh, and can change or remove the moments, and with them the order and any gap.", "r²SCAN can give a metal moments that are too large, or that the real one lacks, and can choose the wrong order."], "caution": "Some of these results are doubtful; see the notes after them.", "values": {"formation_energy_eV_per_atom": -0.557, "energy_above_hull_meV_per_atom": 79, "cohesive_energy_eV_per_atom": 3.92, "band_gap_eV": 0.0, "states_at_fermi_level_per_eV_per_atom": 0.57, "unenhanced_sommerfeld_coefficient_mJ_per_K2_per_mol_of_atoms": 1.35, "density_g_per_cm3": 7.04, "volume_Å3_per_atom": 12.21, "magnetic_order": "antiferromagnetic", "kind_of_order_is_decided_in_this_method": true, "net_moment_μB_per_formula_unit": 0.0, "dimensions_of_bonding": 3, "is_polar": false, "nearest_neighbours_Å": {"Rh–O": 1.97, "Ag–O": 2.22}, "neighbours": {"Ag": "6 O (3 at 2.22 and 3 at 2.55 Å) [AgO₆ octahedron, uneven bonds, angles 66 to 102°]", "Rh": "6 O at 1.97 Å [RhO₆ octahedron, angles 79 to 97°]", "O": "2 Rh at 1.97 Å (101° apart) and 2 Ag at 2.22 and 2.55 Å"}, "shortest_distances_of_other_pairs_Å": {"Rh–Rh": 3.03, "Ag–Rh": 3.13, "Ag–Ag": 3.19}, "lowest_mixture_of_other_formulas": [{"formula": "RhO2", "space_group": "P4_2/mnm", "share_of_atoms": 0.6, "formation_energy_eV_per_atom": -0.956, "structure_is_from": "the Materials Project"}, {"formula": "AgO", "space_group": "P2_1/c", "share_of_atoms": 0.4, "formation_energy_eV_per_atom": -0.156, "structure_is_from": "the Materials Project"}], "energy_above_that_mixture_meV_per_atom": 79}, "structure": {"cell": {"a": 5.239, "c": 15.408}, "sites": [["Ag", "6c", 0, 0, 0.134], ["Rh", "6c", 0, 0, 0.337], ["O", "18f", 0.0089, 0.3843, 0.9294]], "relaxed_in": "r²SCAN", "before_relaxation": {"source": "a calculated one from the Open Quantum Materials Database", "space_group": "R-3", "cell": {"a": 5.302, "c": 14.851}, "sites": [["Ag", "6c", 0, 0, 0.1321], ["Rh", "6c", 0, 0, 0.3385], ["O", "18f", 0.0116, 0.3859, 0.9263]]}}, "notes_on_the_results": {"notes": ["Through its 6 O, Ag shares a face with 1 Rh, edges with 3 Ag, and corners with 9 Rh. Through its 6 O, Rh shares a face with 1 Ag, edges with 3 Rh, and corners with 9 Ag.", "In its magnetic order, a distortion strains the crystal by up to 2.2% and shifts atoms by up to 0.05 Å, which is averaged out in the structure that is given."]}, "run_times": {"relaxation_and_ground_state": ["The learned potential PET-MAD, first guess at the structure, which DFT may not use (10 atoms): 13 s on 4 vCPUs (Intel Xeon).", "r²SCAN single point, 10 runs (10 atoms): from 11 s (98 k-points, spin-polarised) to 61 s (196 k-points, spin-polarised, light settings) on 4 vCPUs (Intel Xeon), summing to 4.6 min.", "r²SCAN single point, 13 runs: from 6 s (20 atoms, 98 k-points, spin-polarised, light settings) to 47 s (20 atoms, 400 k-points, spin-polarised) on 16 vCPUs, summing to 4.7 min.", "r²SCAN relaxation, 4 runs (spin-polarised): from 15 s (10 atoms, 7×7×7 k-mesh, 5 steps) to 1.9 min (20 atoms, 168 k-points, 7 steps) on 16 vCPUs (Intel Xeon), summing to 3.0 min.", "r²SCAN single point with band energies, 2 runs (20 atoms, 400 k-points, spin-polarised): 73 s (bands at 255 k-points) and 91 s (bands at 256 k-points) on 16 vCPUs (Intel Xeon).", "Together these used 3.1 vCPU-hours."]}}